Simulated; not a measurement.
{"film": "amorphous In–Ga oxide (In:Ga = 1:5)", "defect": "one H in an oxygen vacancy", "method": "Plane-wave PAW DFT in VASP 6.6.1, with the potentials In_d, Ga_d_GW, Zn, O and H, at 450 eV, in a periodic amorphous cell of about 72 metal atoms, made self-consistent at the one k-point (¼, ¼, ¼). Each run begins with a rough one in PBEsol, which in a charged cell gives a BRMIX warning, as it starts from neutral atoms. Every run is a single point at a structure that r²SCAN relaxed in our DFT code, in a cell that a learned potential had quenched. A defect's structure is a minimum from a search about one site. It needn't be the lowest there, nor its charge the stable one. The cell has one defect for about 100 O, and a uniform background cancels any charge. Its O are matched to the perfect film's by the least movement, which also names any vacant site, and a distance from the defect is from the nearest of that site and its H. r²SCAN and LAK are meta-GGAs, and HSE06 is a screened hybrid. A quadrupole coupling, as NMR sees it, is C_Q = eQV_zz/h, where V_zz is the largest principal value in size of the electric field gradient at the nucleus, with the atoms at rest and no spin. η is that tensor's asymmetry, from 0 to 1, and near 1 the sign of C_Q means little. Q is 2.85783 for ²H, −25.58 for ¹⁷O, 772 for ¹¹⁵In, 107 for ⁷¹Ga and 122 for ⁶⁷Zn, in mb (Pyykkö, Mol. Phys. 116, 1328, 2018), the last good to 8%. The cores are frozen, so their polarisation is left out. The atoms described are any H, any hydroxyl's O, the nearest metal to any H on metal and, where electrons are trapped, the nearby metal or pair of metals whose spheres gain most s electrons in r²SCAN. Beside an H, those must also match the metals that hold the electrons in our DFT code. If that leaves no O or no metal, the most changed one is added, which is that within 4 Å whose 1s level the defect moves most, up or down. In, Ga and Zn count as bonded to O within 2.65, 2.35 and 2.5 Å, and to H within 2.45, 2.2 and 2.25, and H to O within 1.3.", "film's_making": "The film is modelled by 8 cubic, periodic and stoichiometric cells of 180 atoms, with no surface and no hydrogen of their own. A learned potential cooled each from a melt, at 10 K/ps from 1,900 to 700 K, at no pressure. r²SCAN relaxed the cells to zero pressure, though a cube keeps a shear stress of about 1 GPa, and aged them: it put a vacancy (neutral, and +2) or a proton at each O, or a hydride beside each metal atom, relaxed, undid that and relaxed again, and kept any form that was over 0.04 eV lower with no O–O or metal–metal bond. A wider search can still find lower ones. A sputtered or ALD film isn't made so, and its structure may differ.", "known_errors": "Against PySCF's r²SCAN with all electrons in 11 small molecules, the gradients at In, Ga and Zn were on average 10 to 12% too small with the usual potentials, and 2 to 4% with semicore ones, which free the next s and p shells. With either they were about 4% too small at O, and 3% too large at H. In four cells of amorphous InGaZnO₄, semicore potentials raised In's by 10%, Ga's by 9% and Zn's by 4%. No value here is corrected for that. In five defects' cells with the usual potentials, a cutoff of 600 eV or four k-points moved an element's in r²SCAN by under 1% on average. No larger cell was tried, and no second code has repeated a film.", "lab_check": "Against seven measured couplings of Zn, Ga and O in crystalline oxides and hydroxides, r²SCAN's median miss was 20%, which misses our bar of 15%, LAK's 20% and HSE06's 18%. r²SCAN's were 20 to 26% too small at three Ga, 43% at the one Zn, and up to 17% too large at three O. With semicore potentials, which we tried afterwards, its median miss was 18%. We found none at In or H, or in a film.", "series": "Quadrupole couplings: single H atoms in oxygen vacancies in amorphous In–Ga oxide (In:Ga = 1:5)", "cell": {"name": "cell 7, site 80, from a later search", "atoms_with_no_defect": "In12 Ga60 O108", "side_Å": 12.94, "film's_density_g/cm³": 5.5}, "charge": "−1", "hydrogen_is": "H on metal", "metals_about_the_vacant_site_in_the_perfect_film": "Ga3", "atoms_within_4_Å_of_the_defect_or_described_below,_by_their_numbers_in_this_cell,_xyz_in_Å": "the vacant site: 1.80 0.90 -1.94; H 179: 0.00 0.00 0.00; Ga 23: 1.71 2.20 -2.70; Ga 69: 0.18 0.63 -1.56; In 3: 0.58 0.78 1.66; Ga 17: 3.40 -0.01 -0.76; O 135: 2.41 0.84 0.53; O 150: -0.98 2.09 -1.08; O 124: 4.03 -0.32 -2.50; O 131: -0.77 -0.72 -2.42; O 72: 1.17 -2.19 1.19; O 78: 3.63 2.79 -0.97; O 119: 3.33 2.72 -3.48; O 136: 1.27 3.67 -1.53; O 128: -2.83 0.14 -0.35; O 108: -0.70 -0.38 2.77; O 155: 0.63 2.25 -4.24; O 105: 1.76 -0.30 -4.66; Ga 24: 3.51 -0.46 -4.26; Ga 45: 2.26 3.30 0.24; O 134: 0.77 2.89 1.42; In 8: -2.48 -1.59 -1.53; Ga 27: 0.30 -3.53 0.25; Ga 60: -2.83 1.96 -0.93; O 171: 3.50 -1.76 -0.22; O 149: -1.41 -3.39 -0.52; O 132: 5.19 0.61 -0.39; In 5: 0.14 -2.25 3.08; Ga 21: 1.19 1.15 -5.72; Ga 41: -0.63 3.92 -1.46; O 111: 2.01 0.76 3.33; Ga 54: 4.64 3.64 -2.37; Ga 46: -3.83 -0.64 0.97", "about_this_form": ["Its H is bonded as at charge +1, and metals nearby trap the two further electrons. Except in Ga-rich films with no In, such forms nearly always lie over their site's form at +1 in HSE06, even with the Fermi level at the conduction edge."], "nuclei": [{"nucleus": "²H of atom 179", "is": "an H on metal", "neighbours_(and_how_many_O_each_metal_has)": "Ga at 1.69 Å (2 O), In at 1.92 Å (4 O); nearest O at 2.55 and 2.61 Å", "C_Q_MHz": {"r²SCAN": 0.065, "LAK": 0.068, "HSE06": 0.067}, "η": {"r²SCAN": 0.34, "LAK": 0.34, "HSE06": 0.34}}, {"nucleus": "¹⁷O of atom 155", "is": "the most changed O within 4 Å", "neighbours_(and_how_many_O_each_metal_has)": "Ga at 1.88 Å (3 O), Ga at 1.92 Å (5 O), Ga at 1.93 Å (5 O)", "from_the_defect_Å": 2.91, "in_the_perfect_film": "Ga at 1.94 Å (4 O), Ga at 2.02 Å (5 O), Ga at 2.05 Å (5 O), Ga at 2.15 Å (6 O)", "moved_from_there_Å": 0.52, "in_the_perfect_film_in_r²SCAN": {"C_Q_MHz": -2.52, "η": 0.86}, "C_Q_MHz": {"r²SCAN": 5.24, "LAK": 4.86, "HSE06": 5.44}, "η": {"r²SCAN": 0.1, "LAK": 0.12, "HSE06": 0.09}}, {"nucleus": "⁷¹Ga of atom 69", "is": "a metal with a share of the trapped electrons", "neighbours": "O at 1.87 and 1.92 Å; H at 1.69 Å; nearest metal Ga at 2.47 Å", "from_the_defect_Å": 1.69, "in_the_perfect_film": "O at 1.81, 1.85, 1.87 and 1.94 Å; nearest metal Ga at 2.70 Å", "moved_from_there_Å": 0.84, "s_electrons_gained_in_r²SCAN": 0.14, "in_the_perfect_film_in_r²SCAN": {"C_Q_MHz": 16.8, "η": 0.71}, "C_Q_MHz": {"r²SCAN": -20.8, "LAK": -22.1, "HSE06": -21.6}, "η": {"r²SCAN": 0.76, "LAK": 0.72, "HSE06": 0.77}}, {"nucleus": "⁷¹Ga of atom 23", "is": "a metal with a share of the trapped electrons", "neighbours": "O at 1.88, 1.88 and 1.93 Å; nearest metal Ga at 2.47 Å", "from_the_defect_Å": 1.5, "in_the_perfect_film": "O at 1.83, 1.90, 1.95, 2.01 and 2.05 Å; nearest metal Ga at 2.70 Å", "moved_from_there_Å": 0.51, "s_electrons_gained_in_r²SCAN": 0.11, "in_the_perfect_film_in_r²SCAN": {"C_Q_MHz": 20.5, "η": 0.59}, "C_Q_MHz": {"r²SCAN": -17.7, "LAK": -18.8, "HSE06": -18.2}, "η": {"r²SCAN": 0.77, "LAK": 0.71, "HSE06": 0.78}}], "other_atoms_within_4_Å": {"columns": "the atom (and its neighbours), its distance from the defect in Å, C_Q in MHz in the perfect film in r²SCAN, the same here in r²SCAN, LAK and HSE06, and η here in r²SCAN", "rows": ["In 3 (4 O and 1 H, was 4 O) 1.92 -331 260 257 272 0.82", "Ga 17 (4 O, was 5 O) 2.19 -15.4 23.2 23.5 24.0 0.79", "O 135 (InGa2) 2.55 -4.13 -4.97 -4.77 -5.11 0.38", "O 150 (Ga3) 2.55 4.46 5.10 4.71 5.28 0.30", "O 124 (Ga3) 2.61 5.32 6.30 5.89 6.52 0.21", "O 131 (InGa2) 2.64 5.08 4.70 4.23 4.99 0.85", "O 72 (InGa2) 2.75 -3.99 -4.23 -4.08 -4.33 0.86", "O 78 (Ga3) 2.81 4.03 -3.18 -3.07 -3.28 0.80", "O 119 (Ga3) 2.83 5.20 5.24 4.91 5.43 0.64", "O 136 (Ga3) 2.85 4.85 3.14 2.98 3.27 0.22", "O 128 (InGa2) 2.86 5.17 5.27 4.88 5.51 0.54", "O 108 (In2Ga) 2.88 5.88 6.21 5.75 6.49 0.25", "O 105 (Ga3) 2.97 5.05 4.74 4.48 4.87 0.37", "Ga 24 (4 O) 3.19 -19.1 -16.0 -15.9 -16.6 0.53", "Ga 45 (5 O) 3.28 13.8 -15.5 -15.8 -16.1 0.34", "O 134 (InGa2) 3.31 6.35 6.62 6.24 6.84 0.26", "In 8 (6 O) 3.32 -132 -151 -149 -160 0.65", "Ga 27 (5 O) 3.55 -10.8 -9.5 -9.5 -9.9 0.90", "Ga 60 (5 O) 3.57 22.2 -21.1 -21.3 -21.9 0.82", "O 171 (InGa2) 3.59 4.58 4.37 4.11 4.54 0.87", "O 149 (In3Ga) 3.71 3.16 3.06 2.97 3.11 0.78", "O 132 (Ga3) 3.74 3.28 -1.85 -1.73 -1.95 0.92", "In 5 (6 O) 3.82 103 113 112 121 0.31", "Ga 21 (5 O) 3.84 -15.6 14.6 14.6 15.1 0.41", "Ga 41 (5 O) 3.91 19.1 9.0 8.9 9.2 0.57", "O 111 (InGa2) 3.96 4.57 4.34 4.10 4.51 0.45", "Ga 54 (5 O) 3.97 -13.6 13.0 13.0 13.6 0.42", "Ga 46 (4 O) 4.00 25.9 29.2 29.4 30.0 0.49"]}, "run_times": ["r²SCAN ground state, with core levels and field gradients, in VASP, 2 runs (180 atoms): 568 to 698 s each on 16 vCPUs (AMD EPYC, Intel Xeon).", "LAK ground state, with core levels and field gradients, in VASP (180 atoms): 1,260 s on 16 vCPUs (AMD EPYC).", "HSE06 ground state, with core levels and field gradients, in VASP (180 atoms): 3,370 s on 16 vCPUs (AMD EPYC)."]}